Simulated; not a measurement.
{"formula": "Mg2ZnSeS2", "space_group": "Cmc2_1", "property": "doping limits", "method": {"name": "r²SCAN supercells of the charged native defects, at one k-point, corrected for their size, and set against HSE06's band edges", "program": "VASP 6.6.1, with our DFT code for the band edges and the permittivity, and pydefect 0.10.1 for the correction", "known_error": "Where two crystals' limits differed by 0.75 eV or more, the one with the lower value had reached the higher measured carrier density in 26 of 26 p-type pairs, mostly against three oxides, and 36 of 47 n-type ones, and in wide gaps the limits can be too hopeful by 0.7 eV or more."}, "notes": ["A limit is the Fermi level at which the first of these native defects costs nothing, and says nothing of whether a dopant dissolves or is shallow.", "The remaining notes are on the crystal's structure and ground state.", "The gap in r²SCAN is typically 20 to 30% too narrow, by our tests."], "caution": "Some of these results are doubtful; see the notes after them.", "values": {"host_band_gap_eV": 3.81, "p_type_limit_above_valence_band_eV": 0.15, "n_type_limit_below_conduction_band_eV": 0.11, "growth_for_these_limits": "the best for each doping", "are_only_lower_bounds": true}, "structure": {"cell": {"a": 11.991, "b": 6.971, "c": 6.532}, "sites": [["Mg", "8b", 0.1706, 0.1625, 0], ["Zn", "4a", 0, 0.3251, 0.4845], ["Se", "4a", 0, 0.3421, 0.8607], ["S", "8b", 0.163, 0.1692, 0.3759]], "relaxed_in": "r²SCAN", "starting_structure": "a calculated one from the Alexandria database"}, "ground_state": {"method": "r²SCAN", "program": "our DFT code", "energy_above_hull_meV_per_atom": 36, "magnetic_order": "none"}, "notes_on_the_results": {"notes": ["The limits are from vacancies of Mg, Zn, Se and S; interstitial Mg, Zn, Se and S; the antisites S on Mg, S on Zn, Se on Mg, Se on Zn, Mg on S, Mg on Se, Zn on S and Zn on Se. Net charges are in brackets, with any spin. With its electrons paired, each is taken at its usual charges, or, if it has none, at growing charges of both signs, up to one that is too great for it, and beyond 4 only as far as its ions' full charges lead. Unpaired electrons are tried where one of those states has a level for them. A listed state needn't be the defect's stable one anywhere in the gap, and at a high charge may include carriers that the host traps beside it. The supercell has 48 atoms, and its images lie 9.6 Å apart. There, at one mean-value k-point, away from Γ, VASP relaxed 110 defect structures with PBEsol, and then, with r²SCAN, each defect's best at each charge that it held. A relaxation stops, often at its first step in the second functional, once it is predicted to gain under 4 meV more in the first or 8 meV in the second, and that gain is counted. One that runs out of steps may have up to 50 meV left. The size correction (after Kumagai and Oba) uses a static permittivity of 7.0 to 7.6 by axis.", "Aligned by the mean electrostatic potential, HSE06's valence-band top lies 0.40 eV below r²SCAN's, and its conduction-band bottom 0.04 eV above r²SCAN's, whose gap is 3.37 eV with the supercell's settings. The chemical potentials are bounded by the crystal's competing phases, calculated in our DFT code with r²SCAN at 0 K. Any lower form of its own formula is ignored. These energies put the crystal 36 meV per atom above its competing phases of other formulas, so it is taken as level with them, which narrows the chemical potentials' range or fixes them.", "p-type limit: 0.15 eV, counted from the valence-band top into the gap. With the Fermi level there, interstitial Mg (2+) costs nothing. This is with chemical potentials, counted from the elements at 0 K, of −3.09 eV for Mg, −1.70 eV for Zn, 0.00 eV for Se and −0.26 eV for S, in equilibrium with elemental Se, solid MgS from the Materials Project, solid ZnSe from the Materials Project and solid ZnS from the Materials Project.", "In that growth, with the Fermi level at the valence-band top, the formation energies, in the order in which the donors would pin it, are −0.30 eV for interstitial Mg (2+), 0.04 eV for interstitial Zn (2+), 0.09 eV for the Se vacancy (2+), 0.27 eV for Se on Zn (2+), 0.33 eV for Se on Mg (2+), 0.37 eV for the S vacancy (2+), 1.06 eV for Mg on S (4+), 1.26 eV for S on Mg (4+), 1.41 eV for Zn on S (4+), 1.06 eV for S on Mg (3+, spin 1/2), 1.80 eV for Mg on Se (4+), 2.02 eV for Zn on Se (4+), 1.26 eV for S on Zn (2+), 1.33 eV for S on Mg (2+), 0.77 eV for Se on Zn (+, spin 1/2), 2.38 eV for Mg on S (3+, spin 1/2), 0.83 eV for Se on Mg (+, spin 1/2), 2.51 eV for Zn on S (3+, spin 1/2), 2.71 eV for Zn on Se (3+, spin 1/2), 2.85 eV for Mg on Se (3+, spin 1/2), 2.60 eV for Zn on Se (2+), 2.76 eV for Zn on S (2+), 1.57 eV for S on Mg (+, spin 1/2), 1.61 eV for S on Zn (+, spin 1/2), 3.58 eV for Mg on Se (2+), 3.89 eV for Mg on S (2+), 1.97 eV for interstitial Zn (+, spin 1/2), 2.30 eV for the Se vacancy (+, spin 1/2), 2.47 eV for the S vacancy (+, spin 1/2), 2.86 eV for interstitial Mg (+, spin 1/2), 4.45 eV for Zn on Se (+, spin 1/2), 4.85 eV for Zn on S (+, spin 1/2), 6.02 eV for Mg on S (+, spin 1/2) and 6.11 eV for Mg on Se (+, spin 1/2). Where a defect costs more at a greater charge, by these energies it never takes that charge with the Fermi level in the gap. Interstitial Mg (2+) has 4 S at 2.56 to 2.77 Å, 2 Se at 2.67 to 2.98 Å, 1 Zn at 2.77 Å and 2 Mg at 2.92 Å.", "n-type limit: 0.11 eV, counted from the conduction-band bottom into the gap. With the Fermi level there, the Mg vacancy (2−) and the Zn vacancy (2−) cost nothing. The mean of this limit and that from DD-RSH-CAM's edge is too near zero to tell whether n-type doping is hindered. This is with chemical potentials, counted from the elements at 0 K, of −1.25 eV for Mg, 0.00 eV for Zn, −1.70 eV for Se and −2.10 eV for S, in equilibrium with elemental Zn, solid MgS from the Materials Project and solid ZnSe from the Materials Project.", "In that growth, with the Fermi level at the conduction-band bottom, the formation energies, in the order in which the acceptors would pin it, are −0.21 eV for the Mg vacancy (2−), −0.21 eV for the Zn vacancy (2−), 2.63 eV for Se on Mg (4−), 2.73 eV for S on Mg (4−), 2.69 eV for Se on Mg (3−, spin 1/2), 2.90 eV for S on Mg (3−, spin 1/2), 1.98 eV for interstitial S (2−), 2.18 eV for the Se vacancy (2−), 2.39 eV for interstitial Se (2−), 4.80 eV for Zn on Se (4−), 2.41 eV for Se on Mg (2−), 3.81 eV for Zn on Se (3−, spin 1/2), 5.17 eV for Zn on S (4−), 2.59 eV for the S vacancy (2−), 4.15 eV for Zn on S (3−, spin 1/2), 2.88 eV for S on Mg (2−), 5.97 eV for Mg on S (4−), 3.06 eV for Zn on Se (2−), 4.76 eV for Mg on S (3−, spin 1/2), 5.04 eV for Mg on Se (3−, spin 1/2), 3.69 eV for Zn on S (2−), 7.44 eV for Mg on Se (4−), 1.87 eV for the Zn vacancy (−, spin 1/2), 2.02 eV for the Mg vacancy (−, spin 1/2), 4.21 eV for Mg on Se (2−), 2.26 eV for the Se vacancy (−, spin 1/2), 2.27 eV for the S vacancy (−, spin 1/2), 5.40 eV for Mg on S (2−), 2.91 eV for Zn on Se (−, spin 1/2), 3.14 eV for interstitial S (−, spin 1/2), 3.40 eV for interstitial Se (−, spin 1/2), 3.41 eV for Zn on S (−, spin 1/2), 3.85 eV for Se on Mg (−, spin 1/2), 3.88 eV for Mg on Se (−, spin 1/2), 4.35 eV for S on Mg (−, spin 1/2) and 4.74 eV for Mg on S (−, spin 1/2). Where a defect costs more at a greater charge, by these energies it never takes that charge with the Fermi level in the gap. For a lower form of Mg on S (2−) and a lower form of Mg on Se (4−) there is only a rough estimate from PBEsol, by which each would pin the Fermi level later. Around the Mg vacancy (2−), its 3 nearest S (at first 2.45 Å away) move about 0.05 Å outwards, and its nearest Se (at first 2.57 Å away) moves about 0.15 Å inwards.", "HSE06 often falls short in a gap this wide. DD-RSH-CAM, a hybrid whose exact exchange follows the crystal's screening in r²SCAN, puts the band edges 4.7 eV apart, by our DFT code and without spin–orbit coupling. With its edges in place of HSE06's, the same defects would give a p-type limit of 0.69 eV and an n-type limit of 0.45 eV. In our tests on four oxides and nitrides, published n-type limits lay within about 0.2 eV of DD-RSH-CAM's, and three p-type ones between the two hybrids'.", "S on Zn (4+), S on Zn (3+), Se on Mg (4+), Se on Mg (3+), Se on Zn (4+) and Se on Zn (3+) are left out, since each doesn't hold that charge here, and takes electrons from the valence band or from distant atoms. Whether a defect holds a charge was tested only in PBEsol or r²SCAN, so a state that is left out might be held with the Fermi level between r²SCAN's band edge and HSE06's. The p-type limit lies beyond r²SCAN's own band edge, so such a state could pin the Fermi level sooner.", "A self-trapped hole in the perfect crystal, which isn't counted here, costs nothing with the Fermi level 0.20 eV above the valence-band top, so by this method it pins the Fermi level there first."]}, "run_times": {"this_property": ["Our DFT code, r²SCAN single point (12 atoms, 36 k-points): 14 s on 4 vCPUs (Intel Xeon Platinum 8259CL).", "Our DFT code, HSE06 single point (12 atoms, 3×3×3 k-mesh): 29 s on 16 vCPUs (AMD EPYC).", "Our DFT code, r²SCAN single point with band energies (12 atoms, 105 k-points, bands at 4 k-points): 11 s on 4 vCPUs (Intel Xeon 6975P-C).", "Our DFT code, r²SCAN DFPT Γ-point phonons, permittivity and Born charges with their ground state (12 atoms, 36 k-points, further k-points of its own for the field's response): 39 s on 16 vCPUs (AMD EPYC).", "pydefect, finite-size charge corrections, 180 runs: 1 to 3 s each on 4 vCPUs, summing to 6.8 min.", "Our DFT code, r²SCAN DFPT permittivity and Born charges with their ground state (12 atoms, 36 k-points, further k-points of its own for the field's response): 16 s on 16 vCPUs (AMD EPYC).", "Our DFT code, RPA@r²SCAN dielectric matrix at one q-point with its ground state (12 atoms, 4 k-points, 1,139 empty bands, 150 eV screening cutoff): 36 s on 16 vCPUs (AMD EPYC).", "Our DFT code, DD-RSH-CAM single point (12 atoms, 3×3×3 k-mesh): 35 s on 16 vCPUs (AMD EPYC).", "Its runs, timed or not, include those on the perfect crystal, and any on an element, but not those behind its hull of competing phases."]}}